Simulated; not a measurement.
{"formula": "Rh2S3", "space_group": "Pbcn", "property": "surface energy and band edges", "of": {"face": "(0 0 1)", "termination": "half a plane of S, with S at 0.89 Å and Rh at 1.34 Å beneath it as cut"}, "method": {"name": "r²SCAN on a slab, with HSE06 for the band edges that are marked so", "program": "dft", "known_error": "In our tests on ten faces, ionisation energies were on average 0.4 eV off in HSE06 and 0.8 in r²SCAN, and up to 1.1 and 1.7 too low (MgO), and seven faces' affinities 0.3 and 0.4 eV off on average, and up to 0.9 and 1.2; the surface energy is untested."}, "notes": ["The band edges given are the crystal's own.", "The surface stress is rough: in our test on one face of a metal, it went from 0.8 to 1.9 N/m with the mesh and the thickness.", "The cut leaves half of one plane on each side, and a face that ends in a whole plane can have very different values.", "The cut breaks 15.6 Rh–S (2.31 to 2.42 Å) bonds per nm², for the two new faces together.", "The slab is bare and stoichiometric. A learned potential (PET-OMat) chose its cut and starting positions, from which r²SCAN relaxed it, with its middle held. A reconstruction may have been missed."], "caution": "Some of these results are doubtful; see the notes after them.", "values": {"surface_energy_J_per_m2": 1.28, "ionisation_energy_eV": 5.88, "electron_affinity_eV": 5.42, "ionisation_energy_hse06_eV": 6.35, "electron_affinity_hse06_eV": 5.19, "work_function_eV": 5.69, "gap_at_face_eV": 0.0, "tensile_surface_stress_averaged_over_directions_N_per_m": 1.3, "outer_atoms_move_out_from_slab_middle_A": {"S": -0.07}}, "structure": {"cell": {"a": 8.514, "b": 6.005, "c": 6.163}, "sites": [["Rh", "8d", 0.1064, 0.2487, 0.0327], ["S", "4c", 0, 0.548, 0.25], ["S", "8d", 0.1515, 0.1092, 0.3935]], "relaxed_in": "r²SCAN", "starting_structure": "a measured one from the Crystallography Open Database", "slab": {"atoms": 60, "thickness_A": 18.5, "surface_cell": {"a": 6.01, "b": 8.51, "gamma": 90.0}}}, "ground_state": {"method": "r²SCAN", "program": "dft", "energy_above_hull_meV_per_atom": 0, "magnetic_order": "none"}, "notes_on_the_results": {"notes": ["The face has states of its own at the Fermi level. Moments or a larger reconstruction could open a gap and lower the energy.", "The band edges in HSE06 rest on its gap for the crystal, of 1.15 eV. In our tests on eight semiconductors of Ru or Ir, HSE06's gaps were 0.3 eV wider than measured on average, and r²SCAN's were the nearer in six.", "HSE06 was run on a mesh that is coarse for a slab with no gap, so its band edges are less sure.", "Another cut of this face, which the learned potential puts about as low or lower, wasn't calculated to the end or failed a check.", "The remaining notes are on the crystal's structure and ground state.", "In r²SCAN, a gap as narrow as this crystal's is often half the real one, or less."]}, "run_times": {"this_property": ["The learned potential PET-OMat, first guess at the structure, which DFT may not use (20 atoms): 9 s on 4 vCPUs (AMD EPYC).", "The learned potential PET-OMat, screening and relaxations of candidate slabs, 3 runs (at most 128 atoms): from 58 s (1 face) to 4.1 min (12 faces) on 16 vCPUs, summing to 6.4 min.", "r²SCAN relaxation in a fixed cell, 6 runs (cell with vacuum): from 23 s (40 atoms, 12 k-points, 6 steps) to 55 s (60 atoms, 12 k-points, 5 steps) on 16 vCPUs (AMD EPYC), summing to 3.4 min.", "r²SCAN single point, 9 runs: from 19 s (40 atoms, 20 k-points, cell with vacuum) to 1.7 min (60 atoms, 63 k-points, cell with vacuum) on 16 vCPUs, summing to 6.0 min.", "r²SCAN single point, 6 runs: from 16 s (20 atoms, 100 k-points) to 31 s (40 atoms, 6 k-points, cell with vacuum) on 4 vCPUs (AMD EPYC), summing to 2.3 min.", "r²SCAN single point with band energies, 3 runs (60 atoms, cell with vacuum): from 57 s to 1.8 min (both of those: 20 k-points, bands at 20 k-points) on 16 vCPUs (AMD EPYC), summing to 3.7 min.", "r²SCAN single point with band energies (20 atoms, 64 k-points, bands at 1 k-point): 14 s on 4 vCPUs (AMD EPYC).", "HSE06 single point with band energies (20 atoms, 64 k-points, bands at 1 k-point): 29 s on 16 vCPUs (AMD EPYC).", "HSE06 single point, 3 runs (40 atoms, cell with vacuum): from 61 s to 1.9 min (both of those: 6 k-points) on 16 vCPUs (AMD EPYC), summing to 4.2 min.", "Together these used 6.6 vCPU-hours.", "These runs were for 4 cuts of its faces together."]}}